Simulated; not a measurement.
{"title": "A matched pair for the selective deposition of Ru: Ru(tmm)(CO)₃, with SiMe₂(tBu)(NMe₂) as the inhibitor, on TiN(100) and on SiO₂", "precursor": "Ru(tmm)(CO)₃ [tricarbonyl(trimethylenemethane)ruthenium]", "inhibitor": "SiMe₂(tBu)(NMe₂) [(tert-butyl)(dimethylamino)dimethylsilane]", "series": ["Selective deposition: Ru(tmm)(CO)₃ [tricarbonyl(trimethylenemethane)ruthenium], after each inhibitor, on two surfaces. The first is bare TiN(100), and the second is amorphous SiO₂ with 4.1 OH per nm²"], "method": "Plane-wave PAW DFT, on periodic slabs. Learned potentials quenched any glass and proposed the poses and paths, and r²SCAN+rVV10 refined the lowest, so it gives the structures, bond lengths and charges. The other functionals' energies are single points on those structures, with hybrids only where the slab has a gap. A lower pose or path may exist, and only a few sorts of first reaction were searched. On a layer those were up to three sorts at what is left of the surface, and one attack on the inhibitor.", "known_errors": "Such calculations failed our test of whether they predict a measured selectivity. A kinetic rule, which we fixed beforehand, turned their energies into a call of growth on one surface, on the other, or with no selectivity. It was right for 22 of 50 published cases (44%), where always saying “no selectivity” is right for 25. Of the 25 selective cases it got 6 and had 3 backwards, and it called 9 of the other 25 selective. Where all the functionals agreed it was right for 19 of 38. On 24 further cases it got 11, as does that same guess. This tests the slabs, the energies and that rule together, and says nothing of any one energy's accuracy. The simpler comparisons of rates that are given here weren't tested themselves, and neither they nor the methods' agreement should be read as a forecast of whether or where a film grows. Each surface is one small, ideal patch, which is taken to stay as it is. A rate is that of the most reactive site that was found, however scarce, so a face with few such sites can seem as reactive as one with many. Steps, grain boundaries, dirt, later reactions, the precursor's decomposition in the gas and the growth of nuclei are left out, so a ratio of first steps' rates isn't a film's selectivity. This method's transition states missed our check against measurements: r²SCAN+rVV10 put 18 of 19, mostly of small molecules on silicon and metals, lower against the gas than experiments do, and was off by 0.38 eV on average (76% of their mean size, or 3.7 decades in a rate at 250 °C), and rev-vdW-DF2 by 0.30 eV (59%). A second check judged r²SCAN+rVV10's mean errors by pass marks that we fixed beforehand. Its measurements are mostly of small molecules, and its desorptions mostly of weakly bound ones, near 200 K. The 55 free-energy barriers to desorption from metals were 22% off, mostly too high, which passes, but is no better than guessing one value for all (rev-vdW-DF2 was 30% off, mostly too low, and misses). Without Au and Ag r²SCAN+rVV10's error is 32%, which would miss. The 31 on bare oxides and graphite were 18% off, which passes (rev-vdW-DF2 was 29% off, and misses). The 20 prefactors of desorption were 1.5 decades off, mostly too high, which only just passes, but is no better than guessing one value for all. The 16 free-energy barriers to a first reaction on metals were 26% off, mostly too low, which misses (rev-vdW-DF2 was 26% off, mostly too low, and misses). The 14 free-energy barriers to a layer's decomposition on metals were 51% off, mostly too high, which misses, and is no better than guessing one value for all (rev-vdW-DF2 was 50% off, and misses). The worst was four times too high, in a perfect layer that left its fragments no free site, and 3 more layers gave no value. The 10 chances that a precursor reacts at a collision were 4.2 decades off, too high in 8, which misses, and is no better than guessing one value for all (rev-vdW-DF2 was 4.0 decades off, too high in 8, and misses). About half of those references are our estimates from the dose that saturates a face, whereas the calculation is for its best site. The 12 chances that H₂ or CH₄ reacts at a collision with a metal were 1.6 decades off, too high in 12, which passes (rev-vdW-DF2 was 1.0 decades off, too high in 10, and passes). The 43 full layers' densities were 27% off, which misses. On metals the outcome was right for 42 of 43 molecules that react on heating, and 18 of 27 that leave whole, which misses. Another 5 of its slowest cases hadn't ended. No rate was checked for a precursor of Mo, Ru or Hf, on a native oxide, or for any precursor on a layer. The SiO₂ slab isn't in its lowest form. The values here count from the slab as it was prepared, unless they say otherwise.", "definitions": "Energies are electronic ones, in eV, with no zero-point term. A binding energy, a top and a reaction energy count from the surface and the molecule apart, and are negative where they lie lower. A reaction's top is its highest saddle, or what stands in for one, and its products may lie higher still. Its barrier is that top above the whole molecule's bound state, as it's given. No barrier was searched between that state and the gas or a path's start, so the desorption barrier is taken as the binding's size. A reaction's values are those of the site where its path was followed, and its product may lie lower at another. A table of the fastest reaction's rates takes each method's own fastest at each temperature. But on a layer each reaction's way in from the gas was followed too, and gives the top where it's the harder step. A layer's loss counts from the intact layer, with any co-reactant apart. It's that of one of the better-held molecules, so a weaker one may go sooner, and the last ones later. A method that has no value for it is given r²SCAN+rVV10's in the fates. Those and the uptakes are a freshly dosed layer's, before any co-reactant. A star marks what is bound to the surface, and ·H a molecule or ligand that has taken up a hydrogen.", "rates": {"about": "Rates are by transition-state theory, from each named method's energies on r²SCAN+rVV10's structures, with a value for each temperature. The spread is the range of the methods' logarithms. rev-vdW-DF2 and optB88-vdW are close kin, so their agreement shows little. Gases are ideal, with their translation, rigid rotation, symmetry number and spin. Calculated vibrations are r²SCAN+rVV10's harmonic ones, of the whole molecule and of the surface's light atoms that it engages. A small imaginary one counts as real, and any under 50 cm⁻¹ is raised to that. Estimated vibrations come from a rule of ours, which turns a gas's rigid motions into soft vibrations and is fitted to calculated ones, so their prefactors are only typical ones. On 919 calculated states, most of them outside that fit, it misses the free energy's thermal part by 12% on average (about 13-fold in a rate at 280 °C), and by far more with bulky ligands, so it's shifted to match a like calculated state where there is one. For a bulky precursor that is bonded or reacting on an insulator's layer, that shift instead comes from fits of ours to how tightly its structure is held, made on about 4,000 calculated states. With each face left out in turn, they miss those states' thermal part by 5% on average (about threefold in a rate at 250 °C). They're less sure in the most crowded states, and at a top that is no saddle. Every site is taken to cover 0.2 nm², to match the calculated one, to ignore its neighbours and to trap each molecule that strikes it while it's empty. Desorption follows from that by detailed balance. “At once” marks a constant over kT/h, about 10¹³ s⁻¹, where this theory fails and no spread is given. A reaction's rate is how fast an unreacted site is converted for good, if that were its only reaction. A product can fall back until its by-product leaves, or until a further step uses it up, which is assumed to take a second. Only the time that a site spends unreacted is counted, so a rate can exceed that step's. A layer's group that leaves as a molecule counts as lost only once it's in the gas. An H atom that splits off an arriving molecule on a metal is assumed not to return. The rate includes the wait for a molecule, so it can't exceed the collisions, and methods that all reach that limit may still differ on the barrier. Tunnelling, other conformers and a weakly bound molecule's free gliding are left out, so the spread isn't the whole error. These are single steps on an ideal face, and not rates of growth.", "celsius": [150, 250, 350], "pressures_Pa": {"precursor": 10, "inhibitor": 100}}, "surfaces": {"TiN(100)": {"is": "bare TiN(100)", "work_function_eV": {"r²SCAN+rVV10": 2.79}}, "SiO₂": {"is": "amorphous SiO₂ with 4.1 OH per nm²", "note": "This is one patch of 1.5 nm² of one glass, whose sites differ from each other and from other patches'. It has strained small rings, and hollows about 5 Å deep.", "its_form_here": "These are the values of another form of the surface, 0.02 eV below the prepared one in r²SCAN+rVV10, to which it relaxed once a molecule was taken off.", "slab's_band_edges_from_the_vacuum_eV": {"r²SCAN+rVV10": {"highest_filled": -7.92, "lowest_empty": -1.73}, "HSE06-D3(BJ)": {"highest_filled": -8.86, "lowest_empty": -1.55}}}}, "precursor_on_the_clean_surfaces": {"TiN(100)": {"cell": "1.16 nm², 104 atoms before the gas, 3×3 k-points and 540 eV", "whole_molecule": {"held_by": "2 bonds between its C and the face's Ti and 3 bonds between its O and the face's Ti", "shortest_distances_Å": {"its C to the face's Ti": 2.13, "its O to the face's Ti": 2.13}, "its_most_stretched_bond": "C–O, by 8%", "bader_charge_of_the_bound_molecule_e": -1.15, "binding_energy_eV": {"r²SCAN+rVV10": -1.53, "rev-vdW-DF2": -1.04, "optB88-vdW": -1.26, "spread": "0.49 eV (32%)"}, "vibrations": "calculated", "desorption": {"log10_prefactor_per_second_at_250_C": 19.3, "log10_rate_constant_per_second": {"r²SCAN+rVV10": [1.7, 5.1, 7.4], "rev-vdW-DF2": [7.6, 9.9, 11.4], "optB88-vdW": [5.0, 7.8, 9.6], "spread": [5.9, 4.8, 4.0]}}}, "fastest_reaction_by_r²SCAN+rVV10_at_250_C": {"equation": "Ru(tmm)(CO)₃ → Ru(tmm)(CO)₂* + CO*", "doubts": ["Some of these results are doubtful; see the notes after them."], "sort": "scission of its Ru–CO bond", "lengths_at_its_top_Å": {"Ru–C, parting": 2.74}, "bader_charge_of_the_gas's_atoms_at_its_end_e": -1.15, "reaction_energy_eV": {"r²SCAN+rVV10": -1.75, "rev-vdW-DF2": -1.32, "optB88-vdW": -1.57, "spread": "0.43 eV (25%)"}, "vibrations": "calculated", "log10_prefactor_per_second_at_250_C": 13.1, "notes_on_the_results": {"doubts": ["By r²SCAN+rVV10 at 250 °C its product mostly falls back, so its rate rests on the assumed further step, and would be higher if that is quicker, as when its parts move apart on the metal or one of them desorbs.", "Its reaction energy is that of a lower form of the product, to which no way was calculated."]}}, "other_reactions": [{"equation": "Ru(tmm)(CO)₃ → RuC₇H₆O₃*, with new covalent bonds", "r²SCAN+rVV10": {"reaction_energy_eV": -1.32}, "notes_on_the_results": {"doubts": ["At 250 °C its product mostly falls back."]}}, {"equation": "Ru(tmm)(CO)₃ → C₇H₅O₃Ru* + H*, by C–H scission, with the H going to the face's N", "r²SCAN+rVV10": {"reaction_energy_eV": 0.11}, "notes_on_the_results": {"doubts": ["At 250 °C its product mostly falls back."]}}]}, "SiO₂": {"cell": "1.45 nm², 101 atoms before the gas, 1×1 k-points and 540 eV", "whole_molecule": {"held_by": "1 hydrogen bond between its O and the face's H", "shortest_distances_Å": {"its O to the face's H": 2.04}, "bader_charge_of_the_bound_molecule_e": 0.04, "binding_energy_eV": {"r²SCAN+rVV10": -0.86, "rev-vdW-DF2": -0.73, "optB88-vdW": -1.06, "HSE06-D3(BJ)": -0.93, "ωB97M-V": -0.89, "spread": "0.33 eV (38%)"}, "vibrations": "calculated", "desorption": {"log10_prefactor_per_second_at_250_C": 17.6, "log10_rate_constant_per_second": {"r²SCAN+rVV10": [8.8, 10.5, 11.6], "rev-vdW-DF2": [11.7, 12.7], "optB88-vdW": [6.3, 8.5, 9.9], "HSE06-D3(BJ)": [7.9, 11.0], "ωB97M-V": [8.4, 10.2, 11.4]}}}, "fastest_reaction_by_r²SCAN+rVV10_at_250_C": {"equation": "O–H* + Ru(tmm)(CO)₃ → O–Ru(CO)₃(tmm·H)*", "doubts": ["Some of these results are doubtful; see the notes after them."], "sort": "addition of the face's O–H to its tmm ligand and its Ru", "lengths_at_its_top_Å": {"O–H, parting": 1.51, "H–C, forming": 1.3, "Ru–O, forming": 3.41}, "bader_charge_of_the_gas's_atoms_at_its_end_e": 0.73, "reaction_energy_eV": {"r²SCAN+rVV10": -1.23, "rev-vdW-DF2": -1.05, "optB88-vdW": -1.39, "HSE06-D3(BJ)": -1.19, "ωB97M-V": -1.33, "spread": "0.34 eV (28%)"}, "vibrations": "calculated", "log10_prefactor_per_second_at_250_C": 12.0, "notes_on_the_results": {"doubts": ["By r²SCAN+rVV10 at 250 °C its product mostly falls back, so its rate rests on the assumed further step, and would be higher if that is quicker.", "Its reaction energy is that of a lower form of the product, to which no way was calculated."]}}, "other_reactions": [{"equation": "Ru(tmm)(CO)₃ → Ru(tmm)(CO)₂* + CO", "doubts": ["Some of these results are doubtful; see the notes after them."], "r²SCAN+rVV10": {"reaction_energy_with_the_by_product_in_the_gas_eV": 0.93}, "notes_on_the_results": {"doubts": ["Its saddle is very loose, or another motion's."]}}]}}, "inhibitor_on_the_clean_surfaces": {"SiO₂": {"cell": "1.45 nm², 101 atoms before the gas, 1×1 k-points and 540 eV", "whole_molecule": {"held_by": "1 hydrogen bond between its N and the face's H", "shortest_distances_Å": {"its N to the face's H": 1.64}, "its_most_stretched_bond": "Si–N, by 4%", "bader_charge_of_the_bound_molecule_e": 0.11, "binding_energy_eV": {"r²SCAN+rVV10": -1.06, "rev-vdW-DF2": -1.01, "optB88-vdW": -1.28, "HSE06-D3(BJ)": -1.14, "ωB97M-V": -1.05, "spread": "0.27 eV (25%)"}, "vibrations": "calculated", "desorption": {"log10_prefactor_per_second_at_250_C": 19.4, "log10_rate_constant_per_second": {"r²SCAN+rVV10": [7.9, 10.1, 11.6], "rev-vdW-DF2": [8.5, 12.0], "optB88-vdW": [5.2, 7.9], "HSE06-D3(BJ)": [6.9, 9.3, 10.9], "ωB97M-V": [8.0, 10.2, 11.7]}}}, "fastest_reaction_by_r²SCAN+rVV10_at_250_C": {"equation": "O–H* + SiMe₂(tBu)(NMe₂) → O–SiMe₂(tBu)* + HNMe₂", "doubts": ["Some of these results are doubtful; see the notes after them."], "sort": "exchange of its NMe₂ with the face's O–H", "lengths_at_its_top_Å": {"O–H, parting": 1.69, "H–N, forming": 1.04, "Si–O, forming": 2.39}, "reaction_energy_with_the_by_product_in_the_gas_eV": {"r²SCAN+rVV10": -1.12, "rev-vdW-DF2": -1.01, "optB88-vdW": -1.21, "HSE06-D3(BJ)": -1.19, "ωB97M-V": -1.14, "spread": "0.20 eV (18%)"}, "desorption_barrier_of_the_by_product_eV": {"r²SCAN+rVV10": 0.4, "rev-vdW-DF2": 0.34, "optB88-vdW": 0.49, "HSE06-D3(BJ)": 0.4, "ωB97M-V": 0.41, "spread": "0.15 eV (37%)"}, "vibrations": "calculated", "log10_prefactor_per_second_at_250_C": 12.0, "notes_on_the_results": {"doubts": ["Another proposed path, which might be lower, came to nothing in DFT."]}}}}, "inhibitor_layers": {"TiN(100)": {"no_layer": "No layer was built, since by r²SCAN+rVV10 the whole molecule leaves within a second even at 100 °C, and no reaction that was found would leave a lasting product within an hour at 1 kPa and up to 400 °C."}, "SiO₂": {"form": "a layer of SiC₆H₁₅ from SiMe₂(tBu)(NMe₂), held by Si–O bonds, in place of some of the face's H (SiMe₂(tBu)(NMe₂) + H* → SiC₆H₁₅* + C₂H₇N)", "molecules_in_the_cell": 3, "molecules_per_nm2": 2.1, "height_Å": 4.3, "bonds_to_the_face": {"Si–O": {"for_each_molecule": 1.0, "mean_Å": 1.68}}, "share_of_the_face_hidden_from_above": 0.77, "widest_opening_from_above_Å": 5.0, "widest_opening_with_one_missing_Å": 5.1, "face's_protons_left_in_the_cell": {"O–H": 3}, "energy_of_adding_the_first_eV": {"r²SCAN+rVV10": -1.19, "rev-vdW-DF2": -1.12, "optB88-vdW": -1.3, "HSE06-D3(BJ)": -1.28, "ωB97M-V": -1.2, "spread": "0.18 eV (15%)"}, "loss_by_heat": {"equation": "C₆H₁₅OSi* + H* → C₆H₁₆OSi", "doubts": ["Some of these results are doubtful; see the notes after them."], "reaction_energy_with_the_by_product_in_the_gas_eV": {"r²SCAN+rVV10": 2.5, "rev-vdW-DF2": 2.22, "optB88-vdW": 2.57, "HSE06-D3(BJ)": 2.59, "ωB97M-V": 2.55, "spread": "0.37 eV (15%)"}, "vibrations": "calculated", "log10_rate_per_molecule_per_second": {"r²SCAN+rVV10": [-8.5, -3.1, 0.6], "rev-vdW-DF2": [-5.1, -0.4, 2.7], "optB88-vdW": [-9.4, -3.8, 0.0], "HSE06-D3(BJ)": [-9.6, -4.0, -0.2], "ωB97M-V": [-9.1, -3.5, 0.2], "spread": [4.5, 3.6, 2.9]}, "notes_on_the_results": {"doubts": ["The layer is crowded, in that its weakest molecule gains 0.4 eV less than a lone one in r²SCAN+rVV10. Any one molecule's loss can relieve that, so a fast loss may only thin the layer."]}}}}, "precursor_on_a_full_layer": {"SiO₂": {"note": "These take the layer as given, though r²SCAN+rVV10 doesn't show it to stay at 350 °C.", "cell": "1.45 nm², with 164 atoms in the slab and its layer, 1×1 k-points and a cutoff of 540 eV", "not_searched": ["No attack on the inhibitor was searched, since none of the usual sorts suits it and this precursor."], "whole_molecule": {"held_by": "no bond or hydrogen bond, going by distances", "shortest_distances_Å": {"its H to the face's O": 2.43}, "height_of_its_Ru_above_the_undisturbed_layer's_highest_heavy_atom_Å": 0.4, "bader_charge_of_the_bound_molecule_e": -0.02, "binding_energy_eV": {"r²SCAN+rVV10": -0.65, "rev-vdW-DF2": -0.58, "optB88-vdW": -0.91, "HSE06-D3(BJ)": -0.69, "ωB97M-V": -0.74, "spread": "0.33 eV (51%)"}, "vibrations": "estimated", "desorption": {"log10_prefactor_per_second_at_250_C": 17.6, "log10_rate_constant_per_second": {"r²SCAN+rVV10": [11.1, 12.3, "at once"], "rev-vdW-DF2": [12.0, "at once", "at once"], "optB88-vdW": [8.1, 9.9, 11.1], "HSE06-D3(BJ)": [10.7, 12.0, 12.9], "ωB97M-V": [10.1, 11.5, 12.5], "spread": [3.9, null, null]}}}}}, "precursor_on_a_layer_with_one_molecule_missing": {"SiO₂": {"note": "These take the layer as given, though r²SCAN+rVV10 doesn't show it to stay at 350 °C.", "cell": "1.45 nm², with 143 atoms in the slab and its layer, 1×1 k-points and a cutoff of 540 eV", "not_searched": ["No attack on the inhibitor was searched, since none of the usual sorts suits it and this precursor."], "whole_molecule": {"held_by": "no bond or hydrogen bond, going by distances", "shortest_distances_Å": {"its H to the face's Si": 2.91}, "height_of_its_Ru_above_the_undisturbed_layer's_highest_heavy_atom_Å": -0.6, "bader_charge_of_the_bound_molecule_e": -0.01, "binding_energy_eV": {"r²SCAN+rVV10": -0.66, "rev-vdW-DF2": -0.56, "optB88-vdW": -0.88, "HSE06-D3(BJ)": -0.69, "ωB97M-V": -0.75, "spread": "0.32 eV (48%)"}, "vibrations": "estimated", "desorption": {"log10_prefactor_per_second_at_250_C": 17.6, "log10_rate_constant_per_second": {"r²SCAN+rVV10": [11.0, 12.3, 13.1], "rev-vdW-DF2": [12.2, "at once", "at once"], "optB88-vdW": [8.4, 10.2, 11.3], "HSE06-D3(BJ)": [10.7, 12.0, 12.9], "ωB97M-V": [10.0, 11.5, 12.4], "spread": [3.8, null, null]}}}, "other_reactions": [{"equation": "Ru(tmm)(CO)₃ → Ru(tmm)(CO)₂* + CO", "r²SCAN+rVV10": {"reaction_energy_with_the_by_product_in_the_gas_eV": 1.14}}]}}, "comparison": {"about": "These are calculated steps on ideal slabs, and no forecast of whether or where a film grows, even where the methods agree. A rule that we built on such steps called 22 of 50 published cases of selective deposition rightly (44%), where always saying “no selectivity” gets 25. What follows comes from the same states as the rates above. The precursor's uptake is how often an empty site gains it for at least a second. Where the bound molecule stays that long, every collision is assumed to count, less any that a calculated saddle before that state turns back. Otherwise it's the collisions times the chance of its likeliest reaction that leaves its central atom there. It has a range where a product can fall back or carry that atom off, or where the whole molecule, if it ignored its neighbours, would fill most sites but leaves within a second, as the further step that uses that state up takes a second or no time. Where r²SCAN+rVV10 has a by-product leave within that second, its calculated exit is the further step, and gives no range. By our own criterion the inhibitor stays where a lone molecule takes the layer's form within 100 s at 100 Pa, and then can't return to the gas within a second. A form that loses an H to a metal, or an acidic one to a bare metallic nitride's N or a metal's adsorbed O (whose hop to the metal is assumed), stays instead unless it's over 0.2 eV uphill in free energy, with that H adsorbed or gone as H₂ at 0.1 Pa, and always where we lack the H's energy. The layer is then taken to be complete, unless heat removes one of its molecules, or takes one over the top of a scission on a metal (other than a β hydrogen's), within a second, which may only thin it, and the precursor then has no rate. Nor has it where a form that wouldn't last crosses such a top, or loses one of two fragments other than H, sooner than it returns to the gas. Otherwise, where no form stays the surface is taken to be clean, though a few molecules may still break there, and where only another form does, whose layer wasn't calculated, the precursor has no rate. A layer is full by our own cut-off on what a further molecule gains, and a missing molecule's site is as it was before the inhibitor came. Further bonds, cross-links and reactions of a molecule's leftover ligands are left out, and only a few sorts of loss were searched. A form that has given off a by-product is assumed not to return, though on a hydroxylated oxide it might, by taking a neighbouring OH's proton.", "the_inhibitor's_fate": {"TiN(100)": {"rev-vdW-DF2": ["reacts too slowly to stay", "doesn't stay", "doesn't stay"], "optB88-vdW": ["reacts too slowly to stay", "reacts too slowly to stay", "doesn't stay"]}, "SiO₂": {"r²SCAN+rVV10": ["stays", "stays", "thins or decomposes"], "rev-vdW-DF2": ["stays", "stays", "thins or decomposes"], "optB88-vdW": ["stays", "stays", "stays"], "HSE06-D3(BJ)": ["stays", "stays", "stays"], "ωB97M-V": ["stays", "stays", "thins or decomposes"]}}, "log10_of_the_precursor's_uptake_on_TiN(100)_over_that_on_SiO₂": {"without the inhibitor": {"r²SCAN+rVV10": [7.6, "6.8 to 8.0", "3.2 to 9.5"], "rev-vdW-DF2": ["5.3 to 7.1", "2.6 to 7.3", "0.3 to 8.0"], "optB88-vdW": [4.2, "1.8 to 5.7", "-0.4 to 6.8"], "spread": [3.4, 5.0, 3.6]}}, "at_250_C": {"the inhibitor": "By r²SCAN+rVV10, on TiN(100) the inhibitor reacts too slowly to stay, and on SiO₂ it stays. On SiO₂ one more molecule would still lower the free energy, by about 0.2 eV, so a real layer may be denser, and may block better. On SiO₂ no rate is given for the layer's loss by H₂.", "without the inhibitor": "By r²SCAN+rVV10, on TiN(100) the precursor is taken up by reacting (Ru(tmm)(CO)₃ → Ru(tmm)(CO)₂* + CO*), at about 10^3 s⁻¹, or at about 10^4 s⁻¹ if the product of another path (Ru(tmm)(CO)₃ → RuC₇H₆O₃*, with new covalent bonds), which can fall back, is used up at once. On SiO₂ the precursor is taken up by reacting (O–H* + Ru(tmm)(CO)₃ → O–Ru(CO)₃(tmm·H)*), at about 10^-4 s⁻¹. Its calculated uptake is at least tenfold faster on TiN(100) by all 3 methods."}}, "run_times": {"about": "Measured hours of all the calculations that this pair draws on, most of which other records share. A card is a GPU.", "programs": ["dft", "dft", "PET-MAD-S 1.6.0", "dft-python", "simple-dftd3 1.7"], "r²SCAN+rVV10": {"core_hours": 1571.07}, "rev-vdW-DF2": {"core_hours": 97.27}, "optB88-vdW": {"core_hours": 92.79}, "HSE06-D3(BJ)": {"core_hours": 59.76, "card_hours": 0.06}, "ωB97M-V": {"core_hours": 108.94, "card_hours": 0.13}, "searches, and other runs": {"core_hours": 440.98, "card_hours": 0.2}}}